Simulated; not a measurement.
{"formula": "Co2Ti3W(PO4)6", "space_group": "R3", "property": "band gap and magnetic moments under pressure", "method": {"name": "r²SCAN+U (U = 2.3 eV on Co, 1.4 eV on Ti and 3 eV on W), from cells of slightly less and more volume with the shape and atoms relaxed, at 0 K", "program": "dft", "known_error": "In our tests of r²SCAN on nine mostly stiff crystals without moments, the gap's dE/d ln V was on average 1.0 eV from the measured one and its dE/dP 7 meV per GPa, though a soft crystal's error per GPa can be many times that, and those tests say nothing of a magnet's slopes."}, "notes": ["The slopes leave out spin–orbit coupling, which can change them.", "The remaining notes are on the crystal's structure and ground state.", "The gap in r²SCAN+U may be too narrow, but a U on Mo or W can also open a gap in a crystal that is really a metal.", "The magnetic orders were compared without spin–orbit coupling, which is strong on W, and can change which is lowest.", "r²SCAN+U can choose the wrong magnetic order, or give one to a crystal that really has none."], "caution": "Some of these results are doubtful; see the notes after them.", "values": {"gap_slope_with_pressure_meV_per_GPa": null, "gap_slope_with_log_volume_eV": null, "least_direct_gap_slope_with_log_volume_eV": null, "log_moment_slope_with_log_volume": 0.19, "hydrostatic_bulk_modulus_GPa": 133}, "structure": {"cell": {"a": 8.657, "c": 20.544}, "sites": [["Co", "3a", 0, 0, -0.0015], ["Co", "3a", 0, 0, 0.4948], ["Ti", "3a", 0, 0, 0.1358], ["Ti", "3a", 0, 0, 0.3493], ["Ti", "3a", 0, 0, 0.6419], ["W", "3a", 0, 0, 0.8594], ["P", "9b", 0.0086, 0.2973, 0.2446], ["P", "9b", 0.0391, 0.6711, 0.4135], ["O", "9b", 0.0275, 0.198, 0.3033], ["O", "9b", 0.0094, 0.8338, 0.4164], ["O", "9b", 0.021, 0.1964, 0.9257], ["O", "9b", 0.1308, 0.6752, 0.476], ["O", "9b", 0.1329, 0.4652, 0.849], ["O", "9b", 0.1541, 0.6803, 0.3545], ["O", "9b", 0.1641, 0.6875, 0.7365], ["O", "9b", 0.173, 0.4877, 0.2393]], "relaxed_in": "r²SCAN+U (U = 2.3 eV on Co, 1.4 eV on Ti and 3 eV on W)", "starting_structure": "a calculated one from the Materials Project"}, "ground_state": {"method": "r²SCAN+U", "program": "dft", "energy_above_hull_meV_per_atom": 25, "band_gap_eV": 0.97, "band_gap_with_spin_orbit_eV": 0.97, "magnetic_order": "ferrimagnetic", "kind_of_order_is_decided_in_this_method": false}, "notes_on_the_results": {"notes": ["With 2% less and more volume (steps of 0.02 in ln V), and the shape and atoms relaxed, in the same magnetic order, the pressure changes by +2.74 and −2.58 GPa, which is a bulk modulus of 133 GPa. Each 1% of volume changes a by 0.25% and c by 0.50%.", "The r²SCAN+U gap changes by +7 meV when squeezed and by +8 meV when stretched. Those make no single slope. The squeezed side alone gives a dE/d ln V of −0.35 eV and the stretched side 0.42, and neither counts as a result.", "The least direct gap changes by +8 meV when squeezed and by +8 meV when stretched. Those make no single slope. The squeezed side alone gives a dE/d ln V of −0.38 eV and the stretched side 0.42, and neither counts as a result.", "The integral of the spin density's size, which is 0.27 μB per atom, changes by −0.39% when squeezed and by +0.39% when stretched, so d ln m/d ln V is 0.19. The net moment doesn't change.", "The remaining notes are on the crystal's structure and ground state.", "The lowest calculated mixture of competing phases rests on the fitted energy of Co, with which that metal's compounds are usually off by 0.1 eV for each of its atoms, and seldom by over 0.3. Alloys and other metal-rich compounds of Co are left out in r²SCAN+U, and one of them might lower the mixture.", "The magnetic order is undecided, since the lowest states are too close to rank with confidence."]}, "run_times": {"this_property": ["r²SCAN+U relaxation in a fixed cell, 9 runs (36 atoms, 108 k-points, spin-polarised): from 2.9 min (1 step) to 24 min (8 steps) on 16 vCPUs (AMD EPYC), summing to 2.2 h.", "r²SCAN+U single point with band energies, 3 runs (36 atoms, 108 k-points, spin-polarised): from 2.4 min (bands at 51 k-points) to 4.6 min (bands at 50 k-points) on 16 vCPUs (AMD EPYC), summing to 9.9 min.", "Together these used 38 vCPU-hours."]}}